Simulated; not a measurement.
{"property": "adsorption energy", "adsorbate": "NMe3", "adsorbate_name": "trimethylamine", "adsorbate_formula": "C3H9N", "surface": "bare W(110)", "series": ["Adsorption of ammonia and the methylamines on bare W(110), changing the number of methyl groups", "Adsorption of NMe3 on the close-packed faces of bare metals, changing the metal", "Adsorption of NMe3 on the metals, nitrides and oxides that meet in selective deposition, changing the surface"], "definition": "The energy of the slab with one adsorbate, less those of the relaxed clean slab and the free adsorbate, so that a negative one means binding. It has no zero-point, thermal or spin–orbit term.", "method": "Plane-wave PAW DFT, with a dipole correction and Gaussian smearing of 0.2 eV, extrapolated to none. r²SCAN+rVV10 relaxed the slabs at a cutoff of 570 eV with a Γ-centred 3×3 mesh. rev-vdW-DF2 and vdW-DF2 each relaxed the lowest structure and its references again, with no search of its own (so a looser form may be lower in it) and with the slab scaled to its own lattice, at 510 eV (570 for vdW-DF2). The free adsorbate is in a box, at Γ with 0.01 eV of smearing, relaxed from a conformer that the learned potential OrbMol chose. The DFT code's cutoffs are the middle of a smooth edge, and its single points have its search for lower electronic states. The slab's runs have no spin.", "slab": "The slab was cut from the bulk crystal, with 4 atomic layers. The lowest 2 are held at the bulk's places. Its cell has 64 W, and one adsorbate on one side, which is 0.88 per nm².", "search": "The learned potential PET-MAD with D3 and another learned potential proposed poses from 240 starts and 48 further moves. DFT took a few steps in 5 trials, and went on to relax 2. The search was for the whole molecule, and didn't look for its reactions, whose products may lie much lower. Starts were put in contact, so a barrier may lie between the gas and a structure here.", "known_errors": "Against 16 measured energies of NH₃ and small organic molecules on Cu, Ag, Au and Pt, r²SCAN+rVV10 failed our check. It missed them by 0.22 eV on average (31% of their mean), always binding too strongly, and changes between like cases by 0.22 eV (42%). The other methods' errors in the energies were 11% in rev-vdW-DF2, 34% in vdW-DF2 and 55% in RPBE (4 cases). Against the RPA on its own structures, on Cu, Ru, Mo and TiN, r²SCAN+rVV10 bound molecules more strongly by 0.42 eV on average (44%, in 38 cases), and atoms and radicals by 0.45 eV (12%, in 17). rev-vdW-DF2 did so by 21% and 13%. In 70 random cases, two searches that were at least as thorough as this one differed by over 0.05 eV in five (by up to 1.2 eV, or about 50%), and in a sixth only one of them found a minimum with the molecule whole. So a lower structure is missed in a few per cent or more. In 25 cases, 1.3 to 2 times the area moved the energy by 0.02 eV on average (1%), and 0.19 at most. On ten metallic faces two more held layers moved CO's and O's energies by 0.06 eV on average (2%), and by 0.13 at most.", "adsorption_energy_eV": {"r²SCAN+rVV10": -1.42, "rev-vdW-DF2": -1.23, "vdW-DF2": -0.85}, "agreement": "The 3 functionals agree on the sign. They span 0.57 eV, or 40% of r²SCAN+rVV10's value.", "log10_of_the_desorption_rate_per_s": {"about": "Only an estimate, which takes the binding energy for the barrier. Its prefactor of 1e16 per second is assumed, and could be off by two or three powers of ten. Each 0.1 eV of error in the energy is about another, and r²SCAN+rVV10 mostly binds too strongly, so the true rate is probably higher, and may lie outside the range. A reaction may come first.", "150 °C": {"r²SCAN+rVV10": -1, "range_over_the_functionals": [-1, 6]}, "300 °C": {"r²SCAN+rVV10": 4, "range_over_the_functionals": [4, 9]}}, "in_r²SCAN+rVV10": {"geometry": {"about": "A bond here is a distance within 0.4 Å of the sum of two covalent radii, or 0.3 Å with H.", "binding": "Its N is bonded to 1 W of the surface.", "bonds_to_the_surface": {"adsorbate N (which had bonds to 3 C) to surface W": {"ang": [2.4], "bond_index_ICOBI": [0.33]}}, "height_of_its_lowest_N_over_the_outermost_W_ang": 2.53, "its_most_changed_bonds_free_and_adsorbed_ang": {"C–N": [[1.449, 1.482], [1.449, 1.481], [1.45, 1.481]]}, "angles_free_and_adsorbed_deg": {"at its bonded N": [[110.8, 110.8, 110.8], [106.7, 107.1, 107.1]]}, "largest_move_in_the_slab_but_for_H_ang": {"W": 0.14}, "shortest_distance_to_its_periodic_images_ang": 6.79}, "parts_of_the_energy_eV": {"straining_the_slab": 0.14, "straining_the_adsorbate": 0.08, "joining_the_two_in_those_shapes": -1.64}, "rVV10's_term_within_the_whole_eV": -0.47, "bader_charges_e": {"net_on_the_adsorbate's_atoms": 0.0, "at_its_closest_bonds_before_and_after": {"adsorbate N (which had bonds to 3 C)": [-1.03, -1.06], "surface W": [-0.06, 0.21]}}, "dipole_of_the_free_adsorbate_debye": 0.49, "work_function_clean_and_covered_eV": [4.99, 3.89], "d_band_centre_of_the_clean_site_from_the_fermi_level_eV": {"W": 0.0}, "other_relaxed_structures": [{"binding": "Its H is near enough to the surface's W for a long or partial bond.", "closest_bonds": ["adsorbate H (which had bonds to 1 C) to surface W, 2.27 Å"], "energy_from_the_same_zero_eV": -0.78}], "structure": {"about": "In Å, from the slab's nearest atom, with z along the outward normal.", "cell_ang": [[10.951, 0.0, 0.0], [-3.65, 10.325, 0.0], [0.0, 0.0, 28.0]], "adsorbate": ["C -0.98 0.69 3.01", "N 0.12 -0.08 2.39", "C 1.39 0.48 2.91", "C 0.02 -1.47 2.91", "H -0.93 1.73 2.69", "H -1.94 0.28 2.69", "H -0.90 0.63 4.10", "H 2.23 -0.09 2.50", "H 1.41 0.40 4.00", "H 1.47 1.52 2.62", "H -0.93 -1.91 2.61", "H 0.11 -1.46 4.00", "H 0.84 -2.07 2.50"], "nearest_atoms_of_the_slab": ["W 0.00 0.00 0.00", "W 2.76 0.00 -0.16", "W 0.92 -2.60 -0.16", "W -2.74 -0.01 -0.16", "W -0.90 2.59 -0.16", "W 1.84 2.59 -0.16", "W -1.83 -2.59 -0.16", "W 3.65 -2.58 -0.14", "W -3.64 2.58 -0.14", "W 5.48 0.00 -0.14"]}}, "as_the_other_functionals_relaxed_it": {"rev-vdW-DF2": {"lattice_longer_by_percent": 0.3, "bond_from_its_N_to_W_ang": 2.42}, "vdW-DF2": {"lattice_longer_by_percent": 2.7, "bond_from_its_N_to_W_ang": 2.6}}, "orbital_levels_from_the_vacuum_eV": {"about": "An empty level within 1.2 eV of the vacuum is left out.", "r²SCAN+rVV10": {"free_adsorbate": {"highest_filled": -5.11}}}, "runs_below": "They are those on the slab with its adsorbate, and any that ran out of memory. The references' had like inputs, and are left out with their warnings. The first steps were stopped after six on purpose, which the DFT code can call a failure.", "run_times": ["relaxations with a learned potential, and not DFT (77 atoms): 15 s on one shared H100.", "search for poses with the learned potential PET-MAD-S 1.6.0 and D3 (77 atoms): 628 s on 16 vCPUs (AMD EPYC).", "r²SCAN+rVV10 first steps from several poses in the DFT code, 2 runs (77 atoms): 695 to 2,627 s each on 8 vCPUs (AMD EPYC).", "r²SCAN+rVV10 relaxation, 2 runs (77 atoms): 194 to 1,393 s each on 8 vCPUs (AMD EPYC).", "run in the DFT code that needed more memory, 2 runs: 329 to 619 s each on 8 vCPUs (AMD EPYC).", "r²SCAN+rVV10 single point (77 atoms): 391 s on 16 vCPUs (AMD EPYC).", "r²SCAN+rVV10 single point (77 atoms): 474 s on 8 vCPUs (AMD EPYC).", "rev-vdW-DF2 relaxation (77 atoms): 632 s on 8 vCPUs (AMD EPYC).", "rev-vdW-DF2 single point (77 atoms): 130 s on 8 vCPUs (AMD EPYC).", "vdW-DF2 relaxation (77 atoms): 1,501 s on 8 vCPUs (AMD EPYC).", "vdW-DF2 single point (77 atoms): 89 s on 16 vCPUs (AMD EPYC)."]}